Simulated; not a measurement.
{"formula": "Ba3Fe2TiO9", "space_group": "P-3m1", "property": "effective masses", "method": {"name": "r²SCAN+U without spin–orbit coupling or phonons, as the bare bands' conductivity masses, averaged over each edge's carriers at 300 K", "program": "The DFT code and BoltzTraP2 26.3.1"}, "notes": ["A carrier's mass is the harmonic mean over directions.", "The distance to the next band is the least at one k-point, among the states within 0.1 eV of the edge.", "A density-of-states mass is that of one band with both spins which would hold as many carriers.", "The moments are held in their order, which a real crystal may have lost at 300 K. Another order, even of nearly the same energy, can halve or double a heavy mass.", "These masses can depend strongly on the U, and with the same U two codes differed by a quarter in one of our tests. Real carriers in such a crystal may hop as small polarons, which are left out.", "The remaining notes are on the crystal's structure and ground state.", "In our tests on oxides, the gap in r²SCAN with a U missed measured ones by 0.5 eV on average, and was about as often too wide as too narrow.", "r²SCAN+U can choose the wrong magnetic order, or give one to a crystal that really has none."], "caution": "Some of these results are doubtful; see the notes after them.", "values": {"electron_mass_mₑ": 5.6, "electron_masses_by_direction_mₑ": {"in the ab plane": 4.2, "along c": 20}, "electron_density_of_states_mass_mₑ": 6.1, "effective_density_of_conduction_states_at_300_K_per_cm3": 3.8e+20, "conduction_bottom_at": "M", "distance_to_the_next_conduction_band_of_its_spin_eV": 0.31, "distance_to_the_conduction_bottom_of_the_other_spin_eV": 0.71, "hole_mass_mₑ": 3.0, "hole_masses_by_direction_mₑ": {"in the ab plane": 2.1, "along c": 13}, "hole_density_of_states_mass_mₑ": 1.9, "effective_density_of_valence_states_at_300_K_per_cm3": 6.8e+19, "valence_top_at": "Γ", "distance_to_the_next_valence_band_of_its_spin_eV": 0.03, "distance_to_the_valence_top_of_the_other_spin_eV": 0.23}, "structure": {"cell": {"a": 5.699, "c": 13.916}, "sites": [["Ba", "2c", 0, 0, 0.2451], ["Ba", "2d", "1/3", "2/3", 0.0888], ["Ba", "2d", "1/3", "2/3", 0.4049], ["Fe", "1a", 0, 0, 0], ["Fe", "1b", 0, 0, 0.5], ["Fe", "2d", "1/3", "2/3", 0.8442], ["Ti", "2d", "1/3", "2/3", 0.6506], ["O", "6i", 0.1709, 0.8291, 0.9185], ["O", "6i", 0.1684, 0.8316, 0.5841], ["O", "6i", 0.4801, 0.5199, 0.7571]], "relaxed_in": "r²SCAN+U (U = 2.5 eV on Fe and 1.4 eV on Ti)", "starting_structure": "a calculated one from the Materials Project"}, "ground_state": {"method": "r²SCAN+U", "program": "dft", "energy_above_hull_meV_per_atom": 15, "magnetic_order": "ferrimagnetic"}, "notes_on_the_results": {"notes": ["The gap of these bands, 0.66 eV, is well under HSE06's, 1.57, but HSE06 can overstate the gaps of such compounds, so either may be the nearer.", "The remaining notes are on the crystal's structure and ground state.", "Another structure of this formula, one from the Materials Project in space group P6_3mc, lies 5 meV per atom below the crystal."], "on_the_method": {"known_error": "We have no test on magnets or on bands as narrow as its electrons', whose masses depend strongly on the functional and the U, and whose real carriers often hop as small polarons."}}, "run_times": {"this_property": ["r²SCAN+U single point with band energies, 5 runs (30 atoms, 144 k-points, spin-polarised): from 21 s (bands at 19 k-points) to 2.6 min (bands at 320 k-points) on 16 vCPUs (AMD EPYC), summing to 7.6 min.", "BoltzTraP2, band interpolation and Boltzmann transport (30 atoms, 18 bands, 317 irreducible k-points): 7 s on 4 vCPUs (AMD EPYC).", "Together these used 2.0 vCPU-hours."]}}